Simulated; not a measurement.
{"what": "The least recoil energy that knocks Al off a surface, as in sputtering and in the ion step of plasma atomic layer etching", "surface": "bare Al(111), then modified (added O: 1 in the cell, or 1.2 per nm²)", "kick": "It's given to the Al atom, along the outward normal.", "series": "Other records change the material, its ending, the modifier, its coverage, the kicked atoms or the angle.", "method": "Born–Oppenheimer molecular dynamics in plane-wave PAW DFT, with r²SCAN in VASP, a cutoff of 400 eV and no dipole correction. It has a shifted 2×2 mesh, Gaussian smearing of 0.2 eV, whose free energy it follows, and the PAW files Al and O.", "search": "The kicked atoms are given one common velocity, and the rest start still, at 0 K. Velocity Verlet moves them on VASP's forces, with no thermostat and a time step that keeps each move under about 0.1 Å. As bonds stretch, the electrons are solved again from spin-polarised starts, and a lower state is taken. A trial near the threshold then goes back to about where that state became the lower. The energy that it still gains is added to the outward motion of the kicked atoms and their ligands. A trial ends once the leading atom has turned back, or has come clear, with whatever it carries, by 2.5 Å more than the covalent radii's sum and at least 4 Å, or by 0.8 Å less once it's over the whole slab and pulled by under 0.2 eV/Å. One that does neither in 1.6 ps or 700 steps, or that nears the slab's next image, counts as not leaving. One that is clear counts as leaving if it has energy to spare. That is its kinetic energy along the normal, less the binding that remains and the numerical drift of the total energy, of which a hot molecule, or one with atoms that weren't kicked, is charged only its rise's share. The binding comes from the slab and the fragment calculated apart, each neutral and as it stands. Kicks are tried until one that takes it off and one that doesn't lie within 6%. That assumes that a stronger kick never does less, which can fail where the atom runs into others or can take them with it. Where that seemed likely, a weaker kick was tried too.", "limits": "This is one site and one direction, and counts only the first flight. What leaves is taken to be neutral, and the electrons stay in their lowest state that was found. Their total spin is free to change, which a real flight may be too quick for, and would then cost more. There are no vibrations, which would spread the threshold, and no spin–orbit coupling, which would lower it for a heavy open-shell atom. It isn't the ion energy at which sputtering begins, since an ion passes on only part of its energy, and that has to be turned outwards.", "check_against_measurements": "Three thresholds in r²SCAN were checked against electron-beam damage. A threshold's largest part is the energy to free an atom, which was checked by 24 elements' cohesive energies, without zero-point or spin–orbit terms. In r²SCAN those are a mean of 0.36 eV (6%) off, and the differences between elements 0.51 eV (25%), of which 94% have the right sign. The three thresholds meet the marks that were set beforehand, but those differences miss theirs, of 20%, so a comparison between elemental solids is rough. Al's own cohesive energy is 3.61 eV, 6.5% over the measured one (Kittel, 2005). Its bonds to other elements weren't checked.", "slab": "Al₆₀O, over 83 Å². The slab was cut from the bulk crystal, with 5 atomic layers. The lowest 2 are held at the bulk's places. The modified layer is the lowest, in r²SCAN+rVV10 in our DFT code, of those that learned potentials proposed after 6,406 trial structures. A plasma leaves a layer that is less ordered, and often thicker. Its lattice is r²SCAN+rVV10's, from our DFT code. Its free atoms were relaxed in r²SCAN in VASP, to a largest force of 0.02 eV/Å.", "threshold_in_r²SCAN": {"eV": 5.09, "between_eV": [4.952, 5.224], "found": "as the middle of those two kicks, to within 2.7%", "the_Al_leaves_just_above_it_as": "Al", "ratio_to_the_frozen_removal_energy": 1.03}, "the_kicked_atoms": {"about": "In r²SCAN, before the kick. Bonds are judged by distance, up to 1.25 times the covalent radii's sum, but none is counted between a compound's cations, and only one for an H on a non-metal. Bader's charges scatter by about 0.1 e between like atoms.", "kicked_mass_Da": 27.0, "depth_of_the_Al_under_the_highest_atom_Å": 0.76, "bonds_to_the_rest_Å": {"Al–Al": [2.77, 2.78, 2.85, 2.88, 2.88, 2.88, 2.89, 2.92, 2.93], "Al–O": [1.84]}, "Bader_charges_e": {"the_kicked_Al": 0.69, "mean_of_the_atoms_that_hold_it": {"Al": 0.13, "O": -1.77}}}, "frozen_removal_energy": {"about": "The energy to take the kicked atoms far away with every atom frozen, theirs and the slab's, as single points on the r²SCAN structure. The slab and the free atoms are each neutral, and each the lowest that a few starting spins led to. The other methods start from r²SCAN's electronic states, and only rVV10 has long-range dispersion. Nothing relaxes, so it's more than a desorption energy.", "eV": {"r²SCAN": 4.95, "r²SCAN+rVV10": 5.11, "PBEsol": 5.1, "RPBE": 4.17}, "the_methods": "agree that it costs energy", "spread_eV": 0.94, "spread_%_of_r²SCAN's": 19.0, "moments_in_r²SCAN_μB": {"free Al": 1, "the slab that is left": 0.11}}, "trials_in_r²SCAN": [{"kick_eV": 4.952, "outcome": "the Al turned back", "after_fs": 241, "steps_calculated": 94, "highest_rise_Å": 4.78, "gained_by_changes_of_spin_state_eV": 0.01, "drift_of_the_total_energy_%_of_the_kick": -0.2}, {"kick_eV": 5.224, "outcome": "Al leaves", "after_fs": 153, "steps_calculated": 66, "highest_rise_Å": 5.07, "kinetic_energy_along_the_normal_eV": 0.28, "binding_that_remains_eV": 0.28, "spare_eV": 0.0, "gained_by_changes_of_spin_state_eV": 0.01, "drift_of_the_total_energy_%_of_the_kick": -0.1}, {"kick_eV": 7.224, "outcome": "Al leaves", "after_fs": 91, "steps_calculated": 56, "highest_rise_Å": 5.01, "kinetic_energy_along_the_normal_eV": 2.49, "binding_that_remains_eV": 0.3, "spare_eV": 2.2, "gained_by_changes_of_spin_state_eV": 0.03, "drift_of_the_total_energy_%_of_the_kick": -0.1}], "the_slowest_flight_that_left": {"about": "In r²SCAN, after the kick of 5.224 eV. The rise, the kinetic energy and the pull are along the normal, for the centre of mass of the kicked atoms with any ligands that hung on them, less any that have broken away. Their moment is that within the PAW spheres, which hold only part of it.", "columns": ["fs", "rise_Å", "kinetic_energy_eV", "the_cell's_potential_energy_eV", "pull_back_eV_per_Å", "moment_μB"], "rows": [[8.76, 0.53, 4.84, 0.34, 1.0, 0.0], [18.08, 1.06, 4.4, 0.65, 0.75, 0.0], [26.19, 1.51, 4.0, 1.11, 1.09, 0.0], [36.62, 2.04, 3.33, 1.79, 1.37, 0.0], [48.27, 2.58, 2.55, 2.46, 1.51, 0.0], [59.4, 3.02, 1.9, 3.05, 1.41, 0.0], [75.3, 3.54, 1.22, 3.75, 1.18, 0.0], [93.3, 4.01, 0.74, 4.2, 0.82, 0.07], [120.3, 4.55, 0.43, 4.42, 0.38, 0.1], [150.3, 5.03, 0.29, 4.62, 0.24, 0.11]], "hardest_pull_eV_per_Å": 1.51, "at_a_rise_of_Å": 2.58, "as_Al_comes_clear": {"angle_from_the_normal_deg": 30, "kinetic_energy_of_its_sideways_motion_eV": 0.09, "kinetic_energy_of_the_slab_eV": 0.22, "largest_move_of_an_atom_of_the_slab_Å": 0.74}}, "least_energy_of_a_particle_that_could_give_the_kick": {"about": "By the kinematics of one elastic head-on collision, from the r²SCAN threshold. They hold only for one direct hit from behind the atom, as by an electron that has crossed a thin foil, and aren't thresholds for a plasma's ions.", "an_ion_eV": {"He": 11.3, "Ne": 5.2, "Ar": 5.29, "Kr": 6.9, "Xe": 8.99}, "an_electron_keV": 59.1}, "tests_of_the_method": {"The frozen removal energy in r²SCAN on a shifted 4×4 mesh": {"eV": 5.03, "difference_eV": 0.09, "difference_%": 1.8}}, "structure": {"about": "In Å, with atoms counted from 0.", "cell": [[9.77, 0.0, 0.0], [-4.885, 8.461, 0.0], [0.0, 0.0, 24.1]], "symbols": ["Al", "Al", "Al", "Al", "Al", "Al", "Al", "Al", "Al", "Al", "Al", "Al", "Al", "Al", "Al", "Al", "Al", "Al", "Al", "Al", "Al", "Al", "Al", "Al", "Al", "Al", "Al", "Al", "Al", "Al", "Al", "Al", "Al", "Al", "Al", "Al", "Al", "Al", "Al", "Al", "Al", "Al", "Al", "Al", "Al", "Al", "Al", "Al", "Al", "Al", "Al", "Al", "Al", "Al", "Al", "Al", "Al", "Al", "Al", "Al", "O"], "positions": [[-1.628, 2.82, 2.0], [-1.628, 5.64, 2.0], [-4.071, 7.051, 2.0], [0.814, 1.41, 2.0], [0.814, 4.23, 2.0], [3.256, 0.0, 2.0], [3.256, 2.82, 2.0], [3.256, 5.64, 2.0], [0.814, 7.051, 2.0], [5.699, 1.41, 2.0], [5.699, 4.23, 2.0], [8.141, 0.0, 2.0], [-0.814, 1.41, 4.303], [-0.814, 4.23, 4.303], [-3.256, 5.64, 4.303], [1.628, 0.0, 4.303], [1.628, 2.82, 4.303], [-0.814, 7.051, 4.303], [4.071, 1.41, 4.303], [4.071, 4.23, 4.303], [1.628, 5.64, 4.303], [6.513, 0.0, 4.303], [6.513, 2.82, 4.303], [4.071, 7.051, 4.303], [-0.004, -0.006, 6.681], [0.003, 2.804, 6.684], [-2.449, 4.216, 6.655], [-2.456, 7.041, 6.662], [2.426, 1.406, 6.684], [0.003, 5.623, 6.663], [4.875, -0.013, 6.655], [4.867, 2.815, 6.663], [2.437, 4.221, 6.652], [2.438, 7.043, 6.671], [7.325, 1.394, 6.662], [4.88, 5.634, 6.671], [-4.073, 7.036, 9.032], [0.81, 1.403, 9.037], [-1.643, 2.81, 9.02], [-1.646, 5.633, 9.02], [3.255, -0.017, 9.02], [0.8, 4.218, 9.042], [0.805, 7.036, 9.019], [5.7, 1.391, 9.02], [3.252, 2.802, 9.042], [3.254, 5.638, 9.055], [8.129, -0.009, 9.032], [5.691, 4.215, 9.018], [-3.262, 5.655, 11.392], [1.647, 0.011, 11.391], [-0.814, 1.432, 11.391], [-0.867, 4.236, 11.338], [-0.81, 7.038, 11.384], [1.604, 2.779, 11.435], [1.624, 5.698, 11.431], [6.529, 0.004, 11.392], [4.102, 1.367, 11.338], [4.122, 4.255, 11.43], [4.101, 7.103, 11.357], [6.499, 2.817, 11.384], [2.444, 4.234, 12.186]], "held_atoms": [0, 1, 2, 3, 4, 5, 6, 7, 8, 9, 10, 11, 12, 13, 14, 15, 16, 17, 18, 19, 20, 21, 22, 23], "kicked_atoms": [54], "direction_of_the_kick": [0, 0, 1], "moves_of_over_0.2_Å_by_the_end_of_the_trial_at_5.224_eV": {"Al 41": [0.03, 0.02, 0.23], "Al 44": [-0.02, 0.06, 0.23], "Al 53": [-0.16, 0.15, 0.5], "Al 54": [0.25, -0.41, 5.07], "Al 57": [-0.03, 0.2, 0.46], "O 60": [0.25, -0.38, 0.59]}}, "run_times": ["r²SCAN relaxation in VASP (61 atoms): 611 s on 32 vCPUs (AMD EPYC).", "single point in VASP (r²SCAN), 6 runs (60 to 61 atoms): 133 to 460 s each on 32 vCPUs (AMD EPYC, Intel Xeon).", "single points of a free atom or molecule in VASP, in several spin states (r²SCAN) (1 atoms): 30 s on 16 vCPUs (AMD EPYC).", "a leg of a r²SCAN trajectory in VASP, 5 runs (61 atoms): 983 to 4,529 s each on 32 vCPUs (AMD EPYC, Intel Xeon).", "single points in VASP (r²SCAN, r²SCAN+rVV10, PBEsol, RPBE), 2 runs (60 to 61 atoms): 127 to 189 s each on 32 vCPUs (AMD EPYC).", "single points of a free atom or molecule in VASP, in several spin states (r²SCAN, r²SCAN+rVV10, PBEsol, RPBE) (1 atoms): 40 s on 16 vCPUs (AMD EPYC).", "r²SCAN single point in VASP, with Bader's charges by critic2 (61 atoms): 168 s on 32 vCPUs (AMD EPYC)."]}